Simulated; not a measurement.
{"formula": "PrSbO4", "space_group": "P2_1/c", "property": "lattice thermal conductivity", "of": {"temperature_K": 300}, "method": {"name": "the phonons' Boltzmann equation with three-phonon, four-phonon and isotope scattering, and wave-like tunnelling between branches, on forces from r²SCAN", "program": "Our DFT code, phono3py 4.13 and FourPhonon 1.3, with our own scripts for the force constants", "known_error": "In our test of r²SCAN near 300 K on 44 crystals that are bonded in three dimensions, it lay typically 13% above single crystals' measured values and 50% above polycrystals', and one in ten was off by a factor of 2."}, "notes": ["The crystal is taken as perfectly ordered, and any mixing of its elements on one kind of site, as in a solid solution, would usually lower the conductivity, and greatly if their masses differ widely.", "The conductivity is a mean over directions, for the perfect lattice as it is at 0 K, whether or not that survives to this temperature.", "The force constants were fitted to the forces in 70 randomly displaced supercells, with Born charges found by perturbation theory in our DFT code with r²SCAN.", "The strongest bonds set the cubic forces' share, which says little of a loosely held atom.", "The carriers' medians are weighted by the heat that each mode carries, and that of the free path needn't be the product of the other two. These medians follow whichever modes still carry the heat, so more scattering can raise them.", "The carriers' speed along a direction is only its part that way, and the figures that name no direction are of the mean.", "Branches are counted from the lowest at each wavevector.", "The phonons' mesh has 225 wavevectors, and a listed mode's share of the heat is that of all its equivalent wavevectors together. The modes nearest Γ also stand for the longer waves that the mesh misses, so their shares, and those of the lowest frequencies, depend on the mesh.", "Tunnelling between branches is in the conductivity, and is left out of the shares of the heat and of the medians.", "The 4f levels of Pr, which scatter phonons and hold heat in a real crystal, are left out.", "Wavevectors q are in the reciprocal axes of the conventional cell.", "Our tests of these vibrations against measurement had no crystal with a partly filled 4f shell in the core.", "The values leave out spin–orbit coupling.", "The remaining notes are on the crystal's structure and ground state.", "Pr is calculated as trivalent, with its 4f electrons held in the core, so their moment and levels are left out. Its PAW file is pslibrary's, regenerated with an added f projector that was set by agreement with VASP.", "Pr's filled 4f level can really lie above the anions' bands, and narrow the gap greatly.", "The gap in r²SCAN is usually too narrow, unless a real 4f level lies inside it.", "The ground state's values with spin–orbit coupling are our DFT code's without it, plus the changes that VASP finds in r²SCAN, since our DFT code can't add it with our PAW files that hold 4f electrons in the core."], "caution": "The crystal's structure or ground state is in some doubt; see the notes after the results.", "values": {"conductivity_W_per_m_K": 3.8, "conductivity_by_axis_W_per_m_K": {"a": 2.3, "b": 4.1, "c": 4.9}, "isotopically_pure_conductivity_W_per_m_K": 3.8, "conductivity_in_100_nm_grains_W_per_m_K": 2.7, "conductivity_by_axis_within_one_100_nm_grain_W_per_m_K": {"a": 1.8, "b": 3.0, "c": 3.2}, "frequency_below_which_heat_is_carried_in_100_nm_grains_cm-1": {"50%": 84, "90%": 299}, "percent_of_heat_by_the_lowest_three_branches_in_100_nm_grains": 45, "lattice_thermal_diffusivity_mm2_per_s": 1.6, "isochoric_heat_capacity_MJ_per_m3_K": 2.35, "heat_carriers": {"median_free_path_nm": 27, "median_speed_km_per_s": 2.9, "median_lifetime_ps": 7.7, "percent_of_heat_capacity_that_carries_half_the_heat": 0.48}, "heat_carriers_along_the_best_direction": {"median_speed_km_per_s": 2.7, "median_lifetime_ps": 10, "percent_of_heat_capacity_that_carries_half_the_heat": 0.19}, "heat_carriers_along_the_worst_direction": {"median_speed_km_per_s": 2.3, "median_lifetime_ps": 7.7, "percent_of_heat_capacity_that_carries_half_the_heat": 0.3}, "frequency_below_which_heat_is_carried_cm-1": {"50%": 57, "90%": 220}, "percent_of_heat_by_frequency_cm-1": {"0 to 50": 39, "50 to 100": 31, "100 to 150": 14, "150 to 200": 5, "200 to 250": 2, "250 to 300": 2, "300 to 350": 1, "350 to 400": 1, "over 400": 4}, "percent_of_heat_by_branch": {"1": 11, "2": 28, "3": 21, "4": 5, "5": 3, "6": 2, "7 to 72": 29}, "modes_that_carry_the_most_heat": [{"branch": 3, "at": "q = (0, 0, 1/5)", "equivalent_wavevectors": 2, "frequency_cm-1": 57, "speed_km_per_s": 6.1, "lifetime_ps": 31, "percent_of_heat": 7.9}, {"branch": 3, "at": "q = (0, 1/9, 0)", "equivalent_wavevectors": 2, "frequency_cm-1": 44, "speed_km_per_s": 6.3, "lifetime_ps": 27, "percent_of_heat": 5.2}, {"branch": 2, "at": "q = (0, 0, 1/5)", "equivalent_wavevectors": 2, "frequency_cm-1": 36, "speed_km_per_s": 4.0, "lifetime_ps": 46, "percent_of_heat": 4.9}, {"branch": 2, "at": "q = (0, 1/9, 0)", "equivalent_wavevectors": 2, "frequency_cm-1": 27, "speed_km_per_s": 4.0, "lifetime_ps": 65, "percent_of_heat": 4.9}, {"branch": 1, "at": "q = (0, 0, 1/5)", "equivalent_wavevectors": 2, "frequency_cm-1": 25, "speed_km_per_s": 2.7, "lifetime_ps": 66, "percent_of_heat": 3.3}, {"branch": 2, "at": "q = (1/5, 0, 0)", "equivalent_wavevectors": 2, "frequency_cm-1": 25, "speed_km_per_s": 2.9, "lifetime_ps": 48, "percent_of_heat": 2.8}, {"branch": 2, "at": "q = (1/5, 1/9, 0)", "equivalent_wavevectors": 4, "frequency_cm-1": 38, "speed_km_per_s": 3.3, "lifetime_ps": 22, "percent_of_heat": 2.6}, {"branch": 4, "at": "q = (0, 1/9, 1/5)", "equivalent_wavevectors": 4, "frequency_cm-1": 74, "speed_km_per_s": 6.0, "lifetime_ps": 6.5, "percent_of_heat": 2.5}], "heat_capacity_weighted_anharmonic_linewidth_percent_of_frequency": 2.3, "cubic_forces_at_classical_thermal_displacements_percent_of_harmonic": 14, "four_phonon_percent_of_heat_carrying_phonons_scattering": 12, "tunnelling_percent_of_conductivity": 11}, "structure": {"cell": {"a": 7.696, "b": 5.564, "c": 7.724, "beta": 100.81}, "sites": [["Pr", "4e", 0.1532, 0.2262, 0.4014], ["Sb", "4e", 0.3361, 0.7322, 0.1999], ["O", "4e", 0.1212, 0.5246, 0.1735], ["O", "4e", 0.1721, 0.5052, 0.6321], ["O", "4e", 0.333, 0.6472, 0.9467], ["O", "4e", 0.4412, 0.0872, 0.7936]], "relaxed_in": "r²SCAN", "starting_structure": "a calculated one from the Materials Project"}, "ground_state": {"method": "r²SCAN", "program": "our DFT code", "energy_above_hull_meV_per_atom": 0, "magnetic_order_without_4f_moments": "none"}, "notes_on_the_results": {"notes": ["The conductivity would be 15% higher without four-phonon scattering, and 1% lower in the relaxation-time approximation.", "Our own correction for the longest sound waves, which phono3py's mesh samples poorly, gives 17% of the conductivity.", "The grains' walls are taken to scatter every phonon. The conductivity in grains includes 0.42 W/(m K) of tunnelling, which was calculated again with the walls' scattering added to the modes' widths. The values by axis within one grain include tunnelling.", "Tunnelling isn't calculated again for the mean values without four-phonon scattering and with one isotope of each element, but is held at 0.42 W/(m K).", "By the fitted force constants, the lowest optical mode at Γ is 64 cm⁻¹, with 80% of its kinetic energy on Pr and 12% on Sb; and the lowest mode of the waves that double the cell, at q = (1/2, 0, 0), is 12 cm⁻¹, with 50% of its kinetic energy on Pr, 31% on Sb and 19% on O. Under 40 cm⁻¹ the fit can be off by tens of cm⁻¹, and can hide a weak instability. A mode can be low because its atoms are heavy, so these shares needn't show which atom is held most loosely.", "A separate calculation of its harmonic spectrum, by frozen waves, found no imaginary mode at its own wavevectors.", "The remaining notes are on the crystal's structure and ground state.", "Only estimates put some other structures of this formula higher, so one may still be lower. They rest partly on a stored DFT result in our DFT code's r²SCAN+rVV10, shifted by a fit to the scale of our DFT code's r²SCAN, and partly on a structure that a learned potential relaxed, and DFT didn't."]}, "run_times": {"this_property": ["Drawing of randomly displaced supercells: 3 s on 4 vCPUs (AMD EPYC).", "Our DFT code, r²SCAN single point, 74 runs: from 6 s (96 atoms, 2 k-points) to 59 s (120 atoms, 6 k-points) on 16 vCPUs, summing to 21 min.", "Our DFT code, r²SCAN DFPT permittivity and Born charges with their ground state (24 atoms, 32 k-points, 256-point k-mesh for the field's response in a reduced basis): 7.1 min on 16 vCPUs (Intel Xeon).", "phono3py and FourPhonon, phonon Boltzmann transport with three-phonon scattering and randomly sampled four-phonon processes, after a fit of force constants to given forces (24 atoms, 225 three-phonon q-points): 7.6 min on 16 vCPUs (Intel Xeon).", "Together these used 9.6 vCPU-hours."]}}